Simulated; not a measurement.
{"material": "amorphous Ge₂₀Ag₁₉Te₆₁", "nominal_atomic_percent": {"Ag": 19.0, "Ge": 20.0, "Te": 61.0}, "how_its_cells_were_made": "The learned potential PET-MAD-S 1.6 cooled 6 melts of about 100 atoms (starting temperature 900 to 1000 K) at 7.1 to 8 K/ps, under 1 GPa and with its pressure corrected to DFT's, to 45% of their starting temperature, and then to 300 K in a few ps. VASP, in r²SCAN+rVV10 without spin, then relaxed each glass's atoms and volume at 0 K. The melts were cooled under a load, which was chosen to bring six trial glasses near their measured densities. So fast a quench leaves more disorder than a real glass has, and the composition may really crystallise or unmix.", "cell": "Number 5 of 6. One cell's values scatter about the glass's.", "atoms_in_the_cell": {"Ag": 18, "Ge": 20, "Te": 60}, "structure": {"method": "A learned potential's quench, last relaxed in r²SCAN+rVV10 by our DFT code.", "cubic_cell_side_angstrom": 14.462, "positions_angstrom": {"Ag": [[13.34, 8.65, 1.45], [1.34, 9.98, 2.13], [0.82, 0.67, 2.53], [5.47, 1.33, 7.75], [13.87, 2.69, 0.72], [8.5, 11.21, 7.82], [9.42, 7.63, 4.89], [2.8, 7.04, 4.55], [13.93, 1.82, 7.27], [8.8, 0.73, 10.68], [6.71, 8.6, 14.32], [8.44, 6.98, 9.51], [4.59, 11.77, 9.67], [0.02, 10.43, 12.17], [8.25, 4.63, 13.41], [5.3, 5.83, 5.65], [10.77, 9.52, 12.35], [5.97, 12.03, 1.43]], "Ge": [[5.61, 13.38, 13.64], [12.18, 1.53, 11.4], [12.95, 13.29, 9.19], [5.94, 5.43, 2.15], [8.6, 3.57, 4.54], [1.34, 1.7, 9.34], [4.75, 8.16, 8.58], [6.56, 9.43, 7.4], [14.14, 5.2, 1.55], [11.87, 9.06, 8.65], [9.46, 13.3, 13.32], [12.92, 12.61, 0.62], [11.42, 5.51, 12.52], [9.7, 10.39, 1.61], [5.27, 12.6, 5.95], [13.51, 7.56, 4.99], [3.64, 2.83, 0.09], [4.96, 3.87, 10.67], [4.07, 10.29, 12.87], [10.02, 2.45, 7.73]], "Te": [[9.94, 1.59, 3.57], [9.42, 8.42, 0.03], [4.44, 9.79, 0.95], [1.09, 9.17, 4.8], [0.81, 11.74, 14.44], [12.56, 0.43, 1.79], [3.55, 3.95, 8.31], [7.46, 12.76, 11.72], [9.61, 9.51, 9.81], [7.66, 1.87, 0.72], [2.28, 8.63, 11.86], [1.07, 4.16, 10.58], [1.93, 5.01, 2.9], [5.88, 5.84, 14.01], [1.06, 7.31, 0.56], [13.88, 13.59, 6.7], [7.76, 2.63, 9.0], [5.72, 1.59, 13.16], [5.81, 6.99, 10.68], [3.17, 4.74, 12.64], [12.21, 2.96, 9.1], [1.91, 12.58, 3.51], [4.64, 10.11, 5.61], [12.95, 7.69, 12.16], [12.15, 10.85, 2.44], [10.29, 4.61, 6.26], [12.17, 6.54, 2.98], [3.52, 12.77, 12.06], [1.66, 1.2, 14.23], [9.78, 1.45, 13.28], [8.95, 11.95, 5.13], [2.76, 9.72, 9.31], [0.05, 0.07, 11.15], [3.92, 1.33, 10.24], [11.74, 12.16, 12.72], [3.03, 6.54, 7.34], [10.28, 0.26, 6.24], [13.42, 3.69, 12.55], [1.9, 13.0, 7.95], [6.33, 9.66, 11.51], [6.45, 13.1, 8.22], [7.54, 7.05, 6.83], [5.24, 7.57, 3.41], [3.39, 14.45, 6.15], [8.51, 5.53, 2.85], [10.34, 13.42, 9.01], [8.17, 9.77, 3.6], [14.06, 5.53, 6.61], [8.77, 12.82, 1.31], [9.51, 4.86, 10.91], [11.59, 9.1, 6.03], [1.44, 2.65, 4.44], [13.07, 6.91, 9.47], [10.75, 4.71, 0.39], [13.2, 3.4, 5.02], [5.02, 2.95, 2.72], [6.4, 13.61, 3.85], [3.84, 14.13, 2.33], [6.12, 3.15, 5.44], [13.77, 10.79, 9.48]]}}, "density": {"method": "The volume that VASP's r²SCAN+rVV10 gave after the learned potential's quench.", "known_error": "It was about 4% under the measured density in 32 chalcogenide glasses and films.", "g_per_cm3": 6.07}, "thermal_conductivity": {"method": "Calculated by the harmonic theory of Allen and Feldman, in r²SCAN+rVV10 without spin, by our plane-wave PAW DFT code. That relaxed the cell's atoms again at its volume, to 0.003 eV/Å, and found its force constants by perturbation theory, at 420 eV and Γ. They were interpolated to 4×4×4 wavevectors. The long-ranged forces of the Born charges are left out in this cell, where the filled and empty levels at that k-point, which may be a defect's, lie within 0.5 eV, and the levels there are smeared by 0.05 eV. A mode's diffusivity sums its couplings to the others by the heat flux, and we gave that sum's delta function a Gaussian's standard deviation of 0.3 meV, which is four spacings of the lower half of the modes. The modes have Bose–Einstein statistics, and the structure is frozen at every temperature. Anharmonicity, the long free paths of sound waves, any electrons' heat and a film's interfaces are left out.", "known_error": "It usually reads low, and it failed its check on changes. For about 35 chalcogenide glasses and films at room temperature, it gave a median of about 0.75 of the measured value, and 0.6 to 1.15 for eight in ten. Most bulk selenides read about 0.7, as did Ge₂Sb₂Te₅, the best-measured film, while one laboratory's films and two Te-rich glasses mostly read high. It followed the changes among bulk Ge–Ga–Se glasses, but among like tellurides it did worse than assuming none. Other temperatures are unchecked, and many such glasses soften or crystallise below 600 K.", "at_300_k_w_per_m_k": 0.141, "along_x_y_and_z_at_300_k_w_per_m_k": [0.141, 0.143, 0.138], "by_temperature_w_per_m_k": {"100 K": 0.133, "150 K": 0.138, "200 K": 0.14, "250 K": 0.14, "300 K": 0.141, "400 K": 0.141, "500 K": 0.142, "600 K": 0.142}}, "run_times": ["r²SCAN+rVV10 relaxation, perturbation theory and Allen–Feldman sums in our DFT code (98 atoms): 4,025 s on 16 vCPUs (AMD EPYC)."]}